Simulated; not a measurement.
{"formula": "La6AgAl", "space_group": "I4/mmm", "property": "Bader charges", "method": {"name": "r²SCAN, with Bader's analysis of the density", "program": "our DFT code", "known_error": "In our tests on over 100 crystals, our DFT code's and VASP's mean charges of an element differed by 0.01 e in the median, and by about 0.3 e at most, in perchlorates, where our DFT code's match a calculation with all the electrons."}, "notes": ["Sites are numbered by element in the order of the structure's list, and are given only where an element's atoms differ by 0.05 e or more.", "A Bader charge is not an oxidation state: in a salt it's usually smaller, and in an alloy it also counts how the atoms share the space.", "Our own script averages the atoms' charges, and gives any maximum of the density on a bond between two like atoms of a non-metal or metalloid to those atoms.", "Electrons between the atoms, as in an electride, count as an atom's unless the density has a maximum there."], "values": {"mean_charges_e": {"La": 0.43, "Ag": -1.25, "Al": -1.33}, "charges_of_unlike_sites_e": {"La1": 0.06, "La2": 0.61}, "mean_basin_volumes_Å3": {"La": 31.8, "Ag": 31.8, "Al": 30.4}}, "structure": {"cell": {"a": 5.629, "c": 15.981}, "sites": [["La", "4e", 0, 0, 0.2795], ["La", "8g", 0, 0.5, 0.1082], ["Ag", "2a", 0, 0, 0], ["Al", "2b", 0, 0, 0.5]], "relaxed_in": "r²SCAN", "starting_structure": "a calculated one from the Alexandria database"}, "ground_state": {"method": "r²SCAN", "program": "our DFT code", "energy_above_hull_meV_per_atom": 40, "magnetic_order": "none"}, "run_times": {"this_property": ["Our DFT code, r²SCAN single point with Bader charges (8 atoms, 392 k-points): 24 s on 4 vCPUs (AMD EPYC)."]}}